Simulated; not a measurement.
{"pair": "Ru–Ir", "atomic_numbers": [44, 77], "series": ["Short-range repulsion between Ru and another atom", "Short-range repulsion between Ir and another atom"], "about": "The energy of two neutral atoms as they're pushed together, over that of the separate atoms in the same method. It sets how an ion scatters and slows in plasma etching, sputtering and implantation. Each value is that of the lowest electronic state found with the nuclei at rest. A real collision can be too fast to stay in that state, and can eject electrons, and in a solid the neighbours change the last few eV.", "method": "All-electron calculations in PySCF, spin-unrestricted, with scalar relativity (spin-free X2C), Gaussian nuclei, density fitting and no spin–orbit coupling. The basis is Dyall's uncontracted all-electron triple-zeta one, to which we added even-tempered diffuse functions, and d and f functions in its gaps. It has no counterpoise correction. Of the functionals, r²SCAN is the main one, and only ωB97M-V has a term for dispersion.", "search": "At each distance r²SCAN searched the spins and the numbers of filled σ, π, δ and φ orbitals, in the like double-zeta basis, with real orbitals and the symmetry C2v. It moved one electron at a time, tried the neighbouring distances' configurations and orbitals, and tried opposite spins on the two atoms. The other methods ranked up to twelve of its configurations within 2 eV of its lowest, in that basis. Its own lowest few and each of theirs were then run in the triple-zeta basis, where each method gives its lowest. They all start from r²SCAN's orbitals, so they can miss a state that it puts higher or lacks, as where Hartree–Fock would part the two spins further, or slide into another of the same symmetry. No solution's stability was tested, so one may be a saddle point, and too high. For each free atom, up to eight within 2 eV were run in every method. A d-block atom was also run from every high-spin filling of its s and d orbitals, and of their hybrids. Under about 100 eV, Hartree–Fock then made a like search of its own for the pair, and gives the lower of its two results. MP2 and CCSD(T) weren't run on that search's states.", "correlated_methods": "CCSD(T) is unrestricted MP2 in the triple-zeta basis, plus the difference between CCSD(T) and MP2 in the double-zeta one, without its highest empty orbitals. For the pair it's the lowest over the configurations that are lowest in r²SCAN, ωB97M-V or MP2. A run with an amplitude over 0.6 has broken down, and isn't counted, for the pair or for an atom. CCSD(T) also needs the same Hartree–Fock determinant in both bases. So under 100 eV it isn't given where a jump in the difference between their MP2 correlation energies suggests otherwise, as at about 0.2% of points. MP2 and CCSD(T) correlate the outer 17 of the 121 electrons, and are given only at distances where a gap still lies between those and the rest. In MP2 tests of four heavy pairs that freeze shallow shells, that raised the repulsion by up to 4% at 20 to 110 eV, and by up to 16% at a few eV.", "formulas": "ZBL, Kr–C and Molière aren't calculations of this pair. They're the general screened Coulomb formulas that simulators of sputtering and implantation use, with the last two on Firsov's screening length, as in SDTrimSP's manual (Mutzke et al., report IPP 2019-02).", "numerical_checks": "A sample of 89 pairs was searched again, about twice as widely. Atoms with open d shells are the hardest to search, and there is one such atom in 39 of those pairs, and two in 14. Of the sample's 1845 distances, the second search was over 0.05 eV lower at 5 (at worst by 0.08 eV, for Mg–La at 2.2 Å, or 4% of its energy of 2.11 eV), and the first at 4 (at worst by 0.12 eV, for Br–Zr at 2 Å, or 7.1% of its energy of -1.67 eV). At 24 test geometries of 12 pairs, a much finer grid, exact integrals on the same density, and dropping fewer nearly dependent functions each moved r²SCAN's repulsion by at most 0.004 eV, and at most 0.7%.", "lab_check": "This sort of pair hasn't been checked against measurements, which we have only for pairs of noble gases. Pairs of noble gases missed our check against 26 curves of 14 pairs, which were fitted to the scattering of fast beams between 1954 and 1974, and mostly come from one review (Leonas, Sov. Phys. Usp. 15, 266 (1973)). At the middles of those curves, from 0.4 to 78 eV, r²SCAN's closest approach is off by a mean 5.4% (the mark was 5%, the signed mean is +3.7% and the worst 13%), CCSD(T)'s by 5.4% and the ZBL formula's by 9.7%. In its changes between pairs, of a mean 0.61 Å, r²SCAN is off by 21% (the mark was a third), with the right sign in 219 of the 222 over 0.1 Å.", "doubts": ["All the methods lack spin–orbit coupling, which is strong in Ir. In rough tests of six pairs with W, Pt, Pb or Bi (smeared r²SCAN without spin, in the double-zeta basis), it raised the repulsion by 8 to 48% at 2 to 5 eV, and moved it by up to 5% near 35 eV, and by at most 0.6% over 200 eV. So the last few eV are probably too low, and the free atom's spin needn't be the real one's.", "Some of these results are doubtful; see the notes after them."], "free_atoms_in_r²SCAN": {"Ru": {"spin": 4, "highest_filled_level_eV": -4.29}, "Ir": {"spin": 3, "highest_filled_level_eV": -5.71}}, "energies_eV": [{"distance_Å": 0.4, "r²SCAN": 7674.4, "LDA": 7653.1, "PBE0": 7669.4, "ωB97M-V": 7673.7, "Hartree–Fock": 7685.6, "MP2": 7681.4, "CCSD(T)": 7682.0, "ZBL": 8357.9, "Kr–C": 7352.3, "Molière": 8857.9}, {"distance_Å": 0.45, "r²SCAN": 5323.1, "LDA": 5306.3, "PBE0": 5319.1, "ωB97M-V": 5322.4, "Hartree–Fock": 5329.7, "ZBL": 5897.2, "Kr–C": 5126.4, "Molière": 6419.2}, {"distance_Å": 0.5, "r²SCAN": 3770.8, "LDA": 3757.2, "PBE0": 3768.0, "ωB97M-V": 3770.5, "Hartree–Fock": 3776.5, "ZBL": 4256.6, "Kr–C": 3655.4, "Molière": 4722.6}, {"distance_Å": 0.6, "r²SCAN": 2041.3, "LDA": 2031.6, "PBE0": 2039.7, "ωB97M-V": 2041.6, "Hartree–Fock": 2046.1, "ZBL": 2337.7, "Kr–C": 1959.7, "Molière": 2639.8}, {"distance_Å": 0.7, "r²SCAN": 1172.3, "LDA": 1164.5, "PBE0": 1171.3, "ωB97M-V": 1172.6, "Hartree–Fock": 1177.3, "ZBL": 1353.5, "Kr–C": 1107.9, "Molière": 1520.7}, {"distance_Å": 0.8, "r²SCAN": 682.7, "LDA": 676.4, "PBE0": 681.9, "ωB97M-V": 682.8, "Hartree–Fock": 687.1, "ZBL": 815.2, "Kr–C": 650.5, "Molière": 894.8}, {"distance_Å": 0.9, "r²SCAN": 401.7, "LDA": 396.8, "PBE0": 401.3, "ωB97M-V": 402.0, "Hartree–Fock": 405.6, "ZBL": 506.7, "Kr–C": 392.4, "Molière": 535.0}, {"distance_Å": 1.0, "r²SCAN": 239.7, "LDA": 235.7, "PBE0": 239.4, "ωB97M-V": 240.0, "Hartree–Fock": 243.6, "MP2": 241.2, "CCSD(T)": 242.1, "ZBL": 323.4, "Kr–C": 241.5, "Molière": 323.9}, {"distance_Å": 1.1, "r²SCAN": 143.8, "LDA": 140.0, "PBE0": 143.5, "ωB97M-V": 143.9, "Hartree–Fock": 148.1, "MP2": 144.1, "CCSD(T)": 145.0, "ZBL": 211.3, "Kr–C": 150.8, "Molière": 198.1}, {"distance_Å": 1.2, "r²SCAN": 85.38, "LDA": 81.77, "PBE0": 85.14, "ωB97M-V": 85.43, "Hartree–Fock": 89.98, "MP2": 85.16, "CCSD(T)": 86.3, "ZBL": 141.0, "Kr–C": 95.26, "Molière": 122.1}, {"distance_Å": 1.3, "r²SCAN": 49.63, "LDA": 46.13, "PBE0": 49.5, "ωB97M-V": 49.73, "Hartree–Fock": 54.7, "MP2": 48.96, "CCSD(T)": 50.35, "ZBL": 95.85, "Kr–C": 60.7, "Molière": 75.83}, {"distance_Å": 1.4, "r²SCAN": 27.81, "LDA": 24.37, "PBE0": 27.8, "ωB97M-V": 27.99, "Hartree–Fock": 33.42, "MP2": 26.67, "CCSD(T)": 28.39, "ZBL": 66.31, "Kr–C": 38.96, "Molière": 47.37}, {"distance_Å": 1.5, "r²SCAN": 14.61, "LDA": 11.23, "PBE0": 14.73, "ωB97M-V": 14.92, "Hartree–Fock": 20.79, "MP2": 13.01, "CCSD(T)": 15.09, "ZBL": 46.59, "Kr–C": 25.15, "Molière": 29.74}, {"distance_Å": 1.6, "r²SCAN": 6.745, "LDA": 3.413, "PBE0": 6.994, "ωB97M-V": 7.21, "Hartree–Fock": 13.46, "MP2": 4.724, "CCSD(T)": 7.164, "ZBL": 33.2, "Kr–C": 16.32, "Molière": 18.75}, {"distance_Å": 1.8, "r²SCAN": -0.484, "LDA": -3.517, "PBE0": -0.002, "ωB97M-V": 0.266, "Hartree–Fock": 6.478, "MP2": -2.232, "CCSD(T)": 0.029, "ZBL": 17.47, "Kr–C": 6.95, "Molière": 7.543}, {"distance_Å": 2.0, "r²SCAN": -3.341, "LDA": -5.719, "PBE0": -2.396, "ωB97M-V": -1.872, "Hartree–Fock": 2.505, "MP2": -4.164, "CCSD(T)": -2.369, "ZBL": 9.552, "Kr–C": 2.999, "Molière": 3.072}], "closest_approach": {"about": "The turning point of a head-on collision with that energy in the centre-of-mass frame, by interpolating each method's energies.", "values": [{"energy_eV": 1, "distance_Å": {"r²SCAN": 1.74, "LDA": 1.648, "PBE0": 1.754, "ωB97M-V": 1.763, "MP2": 1.677, "CCSD(T)": 1.755, "ZBL": 2.826, "Kr–C": 2.265, "Molière": 2.253}, "formulas'_errors_in_%_of_r²SCAN's_distance": {"ZBL": 62.4, "Kr–C": 30.2, "Molière": 29.5}, "of_the_methods_but_Hartree–Fock": {"spread_in_%_of_r²SCAN's_distance": 6.6, "against_ZBL": "all stop the atoms closer together"}}, {"energy_eV": 3, "distance_Å": {"r²SCAN": 1.679, "LDA": 1.608, "PBE0": 1.687, "ωB97M-V": 1.692, "Hartree–Fock": 1.965, "MP2": 1.632, "CCSD(T)": 1.689, "ZBL": 2.411, "Kr–C": 2.0, "Molière": 2.005}, "formulas'_errors_in_%_of_r²SCAN's_distance": {"ZBL": 43.6, "Kr–C": 19.1, "Molière": 19.4}, "of_the_methods_but_Hartree–Fock": {"spread_in_%_of_r²SCAN's_distance": 5.0, "against_ZBL": "all stop the atoms closer together"}}, {"energy_eV": 10, "distance_Å": {"r²SCAN": 1.552, "LDA": 1.513, "PBE0": 1.554, "ωB97M-V": 1.557, "Hartree–Fock": 1.681, "MP2": 1.53, "CCSD(T)": 1.558, "ZBL": 1.984, "Kr–C": 1.714, "Molière": 1.738}, "formulas'_errors_in_%_of_r²SCAN's_distance": {"ZBL": 27.9, "Kr–C": 10.5, "Molière": 12.0}, "of_the_methods_but_Hartree–Fock": {"spread_in_%_of_r²SCAN's_distance": 2.9, "against_ZBL": "all stop the atoms closer together"}}, {"energy_eV": 30, "distance_Å": {"r²SCAN": 1.387, "LDA": 1.369, "PBE0": 1.387, "ωB97M-V": 1.388, "Hartree–Fock": 1.422, "MP2": 1.382, "CCSD(T)": 1.391, "ZBL": 1.631, "Kr–C": 1.46, "Molière": 1.498}, "formulas'_errors_in_%_of_r²SCAN's_distance": {"ZBL": 17.5, "Kr–C": 5.2, "Molière": 8.0}, "of_the_methods_but_Hartree–Fock": {"spread_in_%_of_r²SCAN's_distance": 1.6, "against_ZBL": "all stop the atoms closer together"}}, {"energy_eV": 100, "distance_Å": {"r²SCAN": 1.17, "LDA": 1.163, "PBE0": 1.169, "ωB97M-V": 1.17, "Hartree–Fock": 1.179, "MP2": 1.17, "CCSD(T)": 1.172, "ZBL": 1.289, "Kr–C": 1.189, "Molière": 1.242}, "formulas'_errors_in_%_of_r²SCAN's_distance": {"ZBL": 10.2, "Kr–C": 1.7, "Molière": 6.1}, "of_the_methods_but_Hartree–Fock": {"spread_in_%_of_r²SCAN's_distance": 0.7, "against_ZBL": "all stop the atoms closer together"}}, {"energy_eV": 300, "distance_Å": {"r²SCAN": 0.956, "LDA": 0.954, "PBE0": 0.956, "ωB97M-V": 0.957, "Hartree–Fock": 0.959, "ZBL": 1.017, "Kr–C": 0.955, "Molière": 1.015}, "formulas'_errors_in_%_of_r²SCAN's_distance": {"ZBL": 6.4, "Kr–C": -0.2, "Molière": 6.2}, "of_the_methods_but_Hartree–Fock": {"spread_in_%_of_r²SCAN's_distance": 0.3, "against_ZBL": "all stop the atoms closer together"}}, {"energy_eV": 1000, "distance_Å": {"r²SCAN": 0.729, "LDA": 0.728, "PBE0": 0.729, "ωB97M-V": 0.729, "Hartree–Fock": 0.73, "ZBL": 0.759, "Kr–C": 0.719, "Molière": 0.779}, "formulas'_errors_in_%_of_r²SCAN's_distance": {"ZBL": 4.1, "Kr–C": -1.4, "Molière": 6.8}, "of_the_methods_but_Hartree–Fock": {"spread_in_%_of_r²SCAN's_distance": 0.2, "against_ZBL": "all stop the atoms closer together"}}, {"energy_eV": 3000, "distance_Å": {"r²SCAN": 0.536, "LDA": 0.535, "PBE0": 0.536, "ωB97M-V": 0.536, "Hartree–Fock": 0.536, "ZBL": 0.557, "Kr–C": 0.531, "Molière": 0.577}, "formulas'_errors_in_%_of_r²SCAN's_distance": {"ZBL": 4.0, "Kr–C": -0.9, "Molière": 7.8}, "of_the_methods_but_Hartree–Fock": {"spread_in_%_of_r²SCAN's_distance": 0.1, "against_ZBL": "all stop the atoms closer together"}}]}, "momentum_transfer_cross_section": {"about": "The classical scattering integral of 1 − cos θ over the impact area, at that energy in the centre-of-mass frame, by our own quadrature. A calculated curve counts only where it's positive, so the pair's attraction is left out. The nuclear stopping is the energy that the moving atom loses to one at rest, integrated over the impact area, and so is that area times half its loss in a head-on collision. It's for the elements' mean masses, and leaves out electronic stopping.", "values": [{"energy_eV": 100, "area_Å²": {"r²SCAN": 4.82, "LDA": 4.76, "PBE0": 4.81, "ωB97M-V": 4.82, "MP2": 4.82, "CCSD(T)": 4.83, "ZBL": 5.99, "Kr–C": 5.02, "Molière": 5.41}, "formulas'_errors_in_%_of_r²SCAN's_area": {"ZBL": 24.3, "Kr–C": 4.2, "Molière": 12.2}, "nuclear_stopping": {"Ru on Ir": {"energy_in_the_laboratory_eV": 153, "eV_Å²": {"r²SCAN": 332.0, "ZBL": 413.0}}, "Ir on Ru": {"energy_in_the_laboratory_eV": 290, "eV_Å²": {"r²SCAN": 632.0, "ZBL": 786.0}}}}, {"energy_eV": 300, "area_Å²": {"r²SCAN": 3.32, "LDA": 3.3, "PBE0": 3.31, "ωB97M-V": 3.31, "ZBL": 3.8, "Kr–C": 3.32, "Molière": 3.7}, "formulas'_errors_in_%_of_r²SCAN's_area": {"ZBL": 14.6, "Kr–C": 0.1, "Molière": 11.6}, "nuclear_stopping": {"Ru on Ir": {"energy_in_the_laboratory_eV": 458, "eV_Å²": {"r²SCAN": 686.0, "ZBL": 785.0}}, "Ir on Ru": {"energy_in_the_laboratory_eV": 871, "eV_Å²": {"r²SCAN": 1300.0, "ZBL": 1490.0}}}}, {"energy_eV": 1000, "area_Å²": {"r²SCAN": 2.0, "LDA": 1.99, "PBE0": 2.0, "ωB97M-V": 2.0, "ZBL": 2.18, "Kr–C": 1.95, "Molière": 2.26}, "formulas'_errors_in_%_of_r²SCAN's_area": {"ZBL": 8.9, "Kr–C": -2.5, "Molière": 13.1}, "nuclear_stopping": {"Ru on Ir": {"energy_in_the_laboratory_eV": 1526, "eV_Å²": {"r²SCAN": 1380.0, "ZBL": 1500.0}}, "Ir on Ru": {"energy_in_the_laboratory_eV": 2902, "eV_Å²": {"r²SCAN": 2620.0, "ZBL": 2850.0}}}}, {"energy_eV": 3000, "area_Å²": {"r²SCAN": 1.13, "LDA": 1.13, "PBE0": 1.13, "ωB97M-V": 1.13, "ZBL": 1.22, "Kr–C": 1.1, "Molière": 1.3}, "formulas'_errors_in_%_of_r²SCAN's_area": {"ZBL": 7.6, "Kr–C": -2.7, "Molière": 15.4}, "nuclear_stopping": {"Ru on Ir": {"energy_in_the_laboratory_eV": 4577, "eV_Å²": {"r²SCAN": 2340.0, "ZBL": 2510.0}}, "Ir on Ru": {"energy_in_the_laboratory_eV": 8705, "eV_Å²": {"r²SCAN": 4440.0, "ZBL": 4780.0}}}}]}, "electronic_states": {"about": "In r²SCAN. The screening is the energy as a share of the bare nuclei's repulsion. The spin is the excess of electrons with one spin over those with the other, or 2S. Where S² is well over S(S + 1), the determinant mixes several spin states, and its spin needn't be the true ground state's. Other methods' spins are given where their lowest configuration's differs. A dipole is positive if the second atom's end is. The next configuration's energy is over the lowest's, and is given only where one that was run lies within 1 eV. It has to differ in its numbers of σ, π, δ or φ electrons, or of doubly filled orbitals.", "values": [{"distance_Å": 0.4, "screening": 0.0629, "electrons": "42 σ, 50 π, 24 δ, 5 φ", "spin": 3, "S²": 3.82, "highest_filled_level_eV": -4.32, "dipole_D": -5.29, "next_configuration_eV": 0.45, "starts_tried": 18}, {"distance_Å": 0.45, "screening": 0.0491, "electrons": "43 σ, 50 π, 24 δ, 4 φ", "spin": 3, "S²": 3.76, "highest_filled_level_eV": -3.67, "dipole_D": 0.35, "next_configuration_eV": 0.47, "starts_tried": 19}, {"distance_Å": 0.5, "screening": 0.0386, "electrons": "43 σ, 50 π, 24 δ, 4 φ", "spin": 3, "S²": 3.76, "highest_filled_level_eV": -3.45, "dipole_D": -1.73, "next_configuration_eV": 0.64, "starts_tried": 22}, {"distance_Å": 0.6, "screening": 0.0251, "electrons": "44 σ, 50 π, 23 δ, 4 φ", "spin": 5, "S²": 8.75, "highest_filled_level_eV": -3.91, "dipole_D": 1.22, "next_configuration_eV": 0.31, "starts_tried": 22}, {"distance_Å": 0.7, "screening": 0.0168, "electrons": "44 σ, 50 π, 23 δ, 4 φ", "spin": 5, "S²": 8.75, "highest_filled_level_eV": -3.8, "dipole_D": 0.61, "spin_in_other_methods": {"LDA": 3}, "next_configuration_eV": 0.24, "starts_tried": 24}, {"distance_Å": 0.8, "screening": 0.0112, "electrons": "45 σ, 50 π, 22 δ, 4 φ", "spin": 5, "S²": 8.76, "highest_filled_level_eV": -4.9, "dipole_D": -1.38, "next_configuration_eV": 0.16, "starts_tried": 23}, {"distance_Å": 0.9, "screening": 0.00741, "electrons": "44 σ, 50 π, 23 δ, 4 φ", "spin": 3, "S²": 3.8, "highest_filled_level_eV": -3.89, "dipole_D": -1.99, "spin_in_other_methods": {"ωB97M-V": 5, "Hartree–Fock": 5}, "next_configuration_eV": 0.07, "starts_tried": 23}, {"distance_Å": 1.0, "screening": 0.00491, "electrons": "44 σ, 50 π, 23 δ, 4 φ", "spin": 3, "S²": 3.8, "highest_filled_level_eV": -4.38, "dipole_D": -2.09, "spin_in_other_methods": {"MP2": 5, "CCSD(T)": 5}, "next_configuration_eV": 0.13, "starts_tried": 29}, {"distance_Å": 1.1, "screening": 0.00324, "electrons": "45 σ, 48 π, 24 δ, 4 φ", "spin": 1, "S²": 0.75, "highest_filled_level_eV": -3.5, "dipole_D": -0.68, "next_configuration_eV": 0.12, "starts_tried": 18}, {"distance_Å": 1.2, "screening": 0.0021, "electrons": "45 σ, 48 π, 24 δ, 4 φ", "spin": 1, "S²": 0.75, "highest_filled_level_eV": -3.77, "dipole_D": -0.46, "next_configuration_eV": 0.53, "starts_tried": 36}, {"distance_Å": 1.3, "screening": 0.00132, "electrons": "45 σ, 48 π, 24 δ, 4 φ", "spin": 1, "S²": 0.75, "highest_filled_level_eV": -3.8, "dipole_D": -0.18, "next_configuration_eV": 0.85, "starts_tried": 32}, {"distance_Å": 1.4, "screening": 0.000798, "electrons": "45 σ, 48 π, 24 δ, 4 φ", "spin": 1, "S²": 0.75, "highest_filled_level_eV": -3.84, "dipole_D": 0.1, "starts_tried": 31}, {"distance_Å": 1.5, "screening": 0.000449, "electrons": "45 σ, 48 π, 24 δ, 4 φ", "spin": 1, "S²": 0.75, "highest_filled_level_eV": -3.9, "dipole_D": 0.3, "starts_tried": 34}, {"distance_Å": 1.6, "screening": 0.000221, "electrons": "45 σ, 48 π, 24 δ, 4 φ", "spin": 1, "S²": 0.76, "highest_filled_level_eV": -3.97, "dipole_D": 0.38, "next_configuration_eV": 0.64, "starts_tried": 35}, {"distance_Å": 1.8, "screening": -1.79e-05, "electrons": "44 σ, 49 π, 24 δ, 4 φ", "spin": 1, "S²": 1.29, "highest_filled_level_eV": -3.78, "dipole_D": -1.47, "spin_in_other_methods": {"Hartree–Fock": 5}, "next_configuration_eV": 0.08, "starts_tried": 52}, {"distance_Å": 2.0, "screening": -0.000137, "electrons": "45 σ, 50 π, 22 δ, 4 φ", "spin": 5, "S²": 8.8, "highest_filled_level_eV": -4.88, "dipole_D": -1.2, "spin_in_other_methods": {"MP2": 1}, "next_configuration_eV": 0.3, "starts_tried": 43}]}, "convergence_with_the_basis": [{"distance_Å": 0.5, "r²SCAN_eV": {"double_zeta": 3802.3, "triple_zeta": 3770.8, "quadruple_zeta": 3762.6}, "triple_over_quadruple_in_%": 0.2}, {"distance_Å": 1.0, "r²SCAN_eV": {"double_zeta": 243.7, "triple_zeta": 239.7, "quadruple_zeta": 237.3}, "triple_over_quadruple_in_%": 1.0}, {"distance_Å": 1.4, "r²SCAN_eV": {"double_zeta": 29.05, "triple_zeta": 27.81, "quadruple_zeta": 27.54}, "triple_over_quadruple_in_%": 1.0}, {"distance_Å": 1.6, "r²SCAN_eV": {"double_zeta": 7.358, "triple_zeta": 6.745, "quadruple_zeta": 6.666}, "triple_over_quadruple_in_%": 1.2}], "against_VASP": {"about": "How close VASP's PAW files can come. These are other runs than those above: r²SCAN without spin and with Fermi smearing of 0.3 eV, for the pair and its atoms, so that both codes treat spin and occupations alike. The values are free energies. VASP had its PBE-made files, a cubic box of 11 Å and the stated cutoff. Its error is against PySCF with all electrons, and includes those of its frozen cores, its overlapping spheres, its cutoff and its box, and that of PySCF's basis. The box's reached 3.5% in tests with Cs, at 3 eV. VASP's error is given as a percentage only where the all-electron repulsion is over 3 eV. A null is a run that didn't converge or finish, as VASP's may not where its spheres overlap far.", "values": [{"distance_Å": 1.1, "all_electrons_eV": 141.3, "VASP_eV": {"Ru and Ir at 400 eV": 43.3, "Ru_pv and Ir at 400 eV": 87.89, "Ru_sv_GW and Ir_sv_GW at 900 eV": 162.1}, "error_in_%": {"Ru and Ir at 400 eV": -69.4, "Ru_pv and Ir at 400 eV": -37.8, "Ru_sv_GW and Ir_sv_GW at 900 eV": 14.7}}, {"distance_Å": 1.2, "all_electrons_eV": 83.06, "VASP_eV": {"Ru and Ir at 400 eV": 24.77, "Ru_pv and Ir at 400 eV": 53.91, "Ru_sv_GW and Ir_sv_GW at 900 eV": 94.99}, "error_in_%": {"Ru and Ir at 400 eV": -70.2, "Ru_pv and Ir at 400 eV": -35.1, "Ru_sv_GW and Ir_sv_GW at 900 eV": 14.4}}, {"distance_Å": 1.3, "all_electrons_eV": 47.42, "VASP_eV": {"Ru and Ir at 400 eV": 13.65, "Ru_pv and Ir at 400 eV": 32.87, "Ru_sv_GW and Ir_sv_GW at 900 eV": 53.42}, "error_in_%": {"Ru and Ir at 400 eV": -71.2, "Ru_pv and Ir at 400 eV": -30.7, "Ru_sv_GW and Ir_sv_GW at 900 eV": 12.7}}, {"distance_Å": 1.4, "all_electrons_eV": 25.63, "VASP_eV": {"Ru and Ir at 400 eV": 6.971, "Ru_pv and Ir at 400 eV": 19.52, "Ru_sv_GW and Ir_sv_GW at 900 eV": 28.26}, "error_in_%": {"Ru and Ir at 400 eV": -72.8, "Ru_pv and Ir at 400 eV": -23.8, "Ru_sv_GW and Ir_sv_GW at 900 eV": 10.3}}, {"distance_Å": 1.5, "all_electrons_eV": 12.42, "VASP_eV": {"Ru and Ir at 400 eV": 2.789, "Ru_pv and Ir at 400 eV": 10.62, "Ru_sv_GW and Ir_sv_GW at 900 eV": 13.43}, "error_in_%": {"Ru and Ir at 400 eV": -77.5, "Ru_pv and Ir at 400 eV": -14.5, "Ru_sv_GW and Ir_sv_GW at 900 eV": 8.1}}, {"distance_Å": 1.6, "all_electrons_eV": 4.472, "VASP_eV": {"Ru and Ir at 400 eV": -0.107, "Ru_pv and Ir at 400 eV": 4.424, "Ru_sv_GW and Ir_sv_GW at 900 eV": 4.842}, "error_in_%": {"Ru and Ir at 400 eV": -102.4, "Ru_pv and Ir at 400 eV": -1.1, "Ru_sv_GW and Ir_sv_GW at 900 eV": 8.3}}, {"distance_Å": 1.8, "all_electrons_eV": -3.025, "VASP_eV": {"Ru and Ir at 400 eV": -3.855, "Ru_pv and Ir at 400 eV": -2.599, "Ru_sv_GW and Ir_sv_GW at 900 eV": -2.953}}, {"distance_Å": 2.0, "all_electrons_eV": -5.27, "VASP_eV": {"Ru and Ir at 400 eV": -5.391, "Ru_pv and Ir at 400 eV": -5.09, "Ru_sv_GW and Ir_sv_GW at 900 eV": -5.244}}, {"distance_Å": 2.2, "all_electrons_eV": -5.406, "VASP_eV": {"Ru and Ir at 400 eV": -5.407, "Ru_pv and Ir at 400 eV": -5.338, "Ru_sv_GW and Ir_sv_GW at 900 eV": -5.39}}, {"distance_Å": 2.4, "all_electrons_eV": -4.769, "VASP_eV": {"Ru and Ir at 400 eV": -4.758, "Ru_pv and Ir at 400 eV": -4.736, "Ru_sv_GW and Ir_sv_GW at 900 eV": -4.754}}]}, "notes_on_the_results": {"doubts": ["At 2 Å a coupled-cluster amplitude is over 0.25, so one determinant describes the pair poorly, and MP2 and CCSD(T) are less sure there.", "At 1.5, 1.6, 1.8, 2 Å MP2 is over 1.5 eV and over 10% from CCSD(T), so its second order isn't enough there."]}, "run_times": ["a free atom's levels in PySCF, in r²SCAN and then Hartree–Fock, to choose its frozen core, 2 runs (1 atoms): 10 to 31 s each on 16 vCPUs (AMD EPYC).", "all-electron runs of a free atom in PySCF: a search of its configurations in r²SCAN, and then LDA, PBE0, ωB97M-V, Hartree–Fock, MP2 and CCSD(T), 2 runs (1 atoms): 133 to 340 s each on 16 vCPUs (AMD EPYC).", "all-electron runs of the pair at each distance in PySCF: a search of its configurations in r²SCAN, and then LDA, PBE0, ωB97M-V, Hartree–Fock, MP2 and CCSD(T) (2 atoms): 15,268 s on 32 vCPUs (AMD EPYC).", "a search of the pair's configurations, in all-electron Hartree–Fock in PySCF (2 atoms): 5,451 s on 32 vCPUs (AMD EPYC).", "all-electron runs of a free atom in PySCF, from each high-spin filling of its s and d orbitals: r²SCAN, LDA, PBE0, ωB97M-V, Hartree–Fock, MP2 and CCSD(T), 2 runs (1 atoms): 337 to 779 s each on 16 vCPUs (AMD EPYC, Intel Xeon).", "all-electron r²SCAN single points without spin in PySCF, of the pair and its atoms (2 atoms): 351 s on 16 vCPUs (AMD EPYC)."]}